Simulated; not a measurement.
{"formula": "ZrCo2SiC", "space_group": "Cmcm", "property": "Bader charges", "method": {"name": "r²SCAN, with Bader's analysis of the density", "program": "our DFT code", "known_error": "In our tests on over 100 crystals, our DFT code's and VASP's mean charges of an element differed by 0.01 e in the median, and by about 0.3 e at most, in perchlorates, where our DFT code's match a calculation with all the electrons."}, "notes": ["A Bader charge is not an oxidation state: in a salt it's usually smaller, and in an alloy it also counts how the atoms share the space.", "Our own script averages the atoms' charges, and gives any maximum of the density on a bond between two like atoms of a non-metal or metalloid to those atoms.", "Electrons between the atoms, as in an electride, count as an atom's unless the density has a maximum there.", "The remaining notes are on the crystal's structure and ground state.", "r²SCAN puts the magnetic metals Cr, Fe and Co too low in energy beside many of their compounds, so one that has been made can seem unstable, most of all where that element is among its competing phases.", "r²SCAN can give a metal moments that are too large, or that the real one lacks, and can choose the wrong order."], "values": {"mean_charges_e": {"Zr": 1.86, "Co": -0.25, "Si": 0.11, "C": -1.47}, "mean_basin_volumes_Å3": {"Zr": 12.6, "Co": 11.7, "Si": 12.6, "C": 11.5}}, "structure": {"cell": {"a": 3.506, "b": 10.456, "c": 6.558}, "sites": [["Zr", "4c", 0, 0.4591, 0.25], ["Co", "8f", 0, 0.1656, 0.0583], ["Si", "4c", 0, 0.7343, 0.25], ["C", "4a", 0, 0, 0]], "relaxed_in": "r²SCAN", "starting_structure": "a calculated one, made by putting other elements into a structure from the Materials Project or the Crystallography Open Database and relaxing it with the learned potential PET-OMat"}, "ground_state": {"method": "r²SCAN", "program": "our DFT code", "energy_above_hull_meV_per_atom": 46, "magnetic_order": "antiferromagnetic"}, "run_times": {"this_property": ["Our DFT code, r²SCAN single point with Bader charges (20 atoms, 392 k-points, spin-polarised): 88 s on 16 vCPUs (AMD EPYC)."]}}